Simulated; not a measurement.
{"formula": "Ce2Np2N7", "space_group": "Fd-3m", "property": "magnetic ground state among collinear orders", "method": {"name": "r²SCAN", "program": "dft", "known_error": "On compounds of Ce, Yb and the actinides in our tests, it told rightly whether a magnet has a net moment or is an antiferromagnet in 29 of 41, and gave moments to 30 of 43 that have no magnetic order."}, "notes": ["The moments are spins alone, and a site's is that within a sphere whose radius is about 0.4 of its atom's shortest bond.", "A label such as N2 counts that element's sites, in the structure's order.", "The values with spin–orbit coupling rest on a further run, with no atom moved and the spins started along c. All the others leave it out. A small change in an actinide's spin doesn't show that the coupling matters little.", "A partly filled 5f shell has several states in r²SCAN, and a calculation can end in one that is up to 0.1 eV per atom above the lowest, with another gap and another ranking of the magnetic orders.", "The moments on neptunium are the spins alone, without the orbital moment, which opposes the spin and is usually as large or larger. The real moments on neptunium, and their order, may be quite different, or they may vanish.", "The fillings of the 5f orbitals in these states weren't compared, so some of the difference between them may not be a coupling of the spins.", "r²SCAN puts the filled 5f levels of neptunium too high and the empty ones too low, so the real gap may be much wider than r²SCAN's.", "The ground state's two gaps alone don't show whether spin–orbit coupling has inverted the bands.", "With spin–orbit coupling a gap in r²SCAN is usually too narrow, unless the bands are inverted, so it needn't be nearer the real one than the gap without."], "caution": "Some of these results are doubtful; see the notes after them.", "values": {"magnetic_order": "ferromagnetic", "net_moment_μB_per_formula_unit": 1.0, "magnetisation_T": 0.076, "site_moments_μB": {"Np": [1.06, -0.05], "N2": [0.0, -0.04, -0.09]}, "with_spin_orbit": {"sizes_of_spin_moments_μB": {"Np": {"from": 0.03, "to": 0.95}}, "net_spin_moment_μB_per_formula_unit": 0.92}, "without_it_on_the_same_k_points": {"sizes_of_spin_moments_μB": {"Np": {"from": 0.05, "to": 1.06}}, "net_spin_moment_μB_per_formula_unit": 1.0}}, "structure": {"origin_choice": 2, "cell": {"a": 10.711}, "sites": [["Ce", "16c", 0, 0, 0], ["Np", "16d", 0.5, 0.5, 0.5], ["N", "8a", 0.125, 0.125, 0.125], ["N", "48f", 0.4133, 0.125, 0.125]], "relaxed_in": "r²SCAN", "starting_structure": "a calculated one from the Alexandria database"}, "ground_state": {"method": "r²SCAN", "program": "dft", "energy_above_hull_meV_per_atom": 11}, "notes_on_the_results": {"notes": ["By their coarse meshes of k-points, the list's energies can be several meV off.", "This is the lowest state found from 13 collinear starts. The list's distances and energies, per magnetic atom, are from rougher runs with fewer k-points, on the structure relaxed from parallel spins. With the full k-points, and relaxed only where that promised a gain, the best other state lies 161 meV per magnetic atom higher. The list leaves out the state without moments, which lies at +259. In the list, the states at 0, +18.3 and +27 are metals. The atoms that count as magnetic here are half of the Np.", "In its magnetic order, a distortion strains the crystal by up to 0.6% and shifts atoms by up to 0.03 Å, which is averaged out in the structure that is given. Before that averaging, half of Np has 6 N (4 at 2.07 and 2 at 2.11 Å) and half has 6 N (2 at 2.11 and 4 at 2.15 Å)."]}}